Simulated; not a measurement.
{"formula": "Y6Ag2N", "space_group": "P2_1/c", "property": "relaxed structure and formation energy", "method": {"name": "r²SCAN", "program": "dft", "known_error": "On alloys and other crystals with few anions or none in our tests, it missed measured formation enthalpies by 0.05 eV per atom and volumes by 1.5% on average. Its competing phases and elements may have used any of our builds. Put on one zero, their energies agreed within 0.13 meV per atom in nine of ten, but about one magnetic run in fifty ended in another state."}, "notes": ["The hull is built from a list of measured and predicted phases of these elements, in the same method. Most of those were relaxed by a learned potential and then loosely by DFT, which in a few left the potential's cell as it was.", "In our tests the cohesive energies of 22 transition metals missed by 0.4 eV per atom on average, and a compound carries its elements' errors in proportion.", "The states at the Fermi level are averaged over about 0.1 eV.", "A label such as Y1 counts that element's sites, in the structure's order.", "The formation energy is relative to hcp Y (ferromagnetic in r²SCAN, unlike the real metal; the moments lower that metal by about 40 meV per Y atom), fcc Ag and N₂ molecules.", "Our list of phases has no other structure of this formula, so none was compared."], "structure": {"cell": {"a": 6.74, "b": 6.906, "c": 11.761, "beta": 124.71}, "sites": [["Y", "4e", 0.1432, 0.0129, 0.2421], ["Y", "4e", 0.2599, 0.7262, 0.0502], ["Y", "4e", 0.3264, 0.2143, 0.0508], ["Ag", "4e", 0.2696, 0.042, 0.7496], ["N", "2a", 0, 0, 0]], "relaxed_in": "r²SCAN", "before_relaxation": {"source": "a calculated one from the Alexandria database", "space_group": "P2_1/c", "cell": {"a": 6.781, "b": 6.94, "c": 11.775, "beta": 124.88}, "sites": [["Y", "4e", 0.147, 0.013, 0.2431], ["Y", "4e", 0.2554, 0.7232, 0.0485], ["Y", "4e", 0.328, 0.2112, 0.0493], ["Ag", "4e", 0.269, 0.0462, 0.7495], ["N", "2a", 0, 0, 0]]}}, "values": {"formation_energy_eV_per_atom": -0.563, "energy_above_hull_meV_per_atom": 23, "cohesive_energy_eV_per_atom": 4.48, "band_gap_eV": 0.0, "states_at_fermi_level_per_eV_per_atom": 0.7, "unenhanced_sommerfeld_coefficient_mJ_per_K2_per_mol_of_atoms": 1.65, "density_g_per_cm3": 5.63, "volume_Å3_per_atom": 25.0, "magnetic_order": "none", "dimensions_of_bonding": 3, "is_polar": false, "nearest_neighbours_Å": {"Y–N": 2.41, "Y–Ag": 2.86}, "neighbours": {"Y1": "1 N at 2.43 Å, 2 Ag at 2.86 and 3.18 Å and 8 Y at 3.41 to 3.64 Å", "Y2": "1 N at 2.41 Å, 3 Ag (1 at 2.96, 1 at 3.11 and 1 at 3.53 Å) and 8 Y at 3.40 to 3.64 Å", "Y3": "1 N at 2.43 Å, 3 Ag (1 at 2.96, 1 at 3.08 and 1 at 3.55 Å) and 8 Y at 3.40 to 3.63 Å", "Ag": "8 Y at 2.86 to 3.55 Å", "N": "6 Y (2 at 2.41 and 4 at 2.43 Å) [NY₆ octahedron]"}, "lowest_mixture_of_other_formulas": [{"formula": "Y3AgN", "space_group": "Imma", "share_of_atoms": 0.556, "formation_energy_eV_per_atom": -0.921, "structure_is_from": "Alexandria"}, {"formula": "Y2Ag", "space_group": "Pnma", "share_of_atoms": 0.333, "formation_energy_eV_per_atom": -0.221, "structure_is_by_analogy": true}, {"formula": "Y", "share_of_atoms": 0.111}], "energy_above_that_mixture_meV_per_atom": 23}, "notes_on_the_results": {"notes": ["DFT reaches this structure both by itself and after a learned potential has taken the relaxation's first steps. No distortion of lower symmetry was looked for, except any that an order of spins or orbitals brings, so the crystal may be unstable against one.", "No lower state came from starting with parallel or opposed spins."]}, "run_times": {"relaxation_and_ground_state": ["The learned potential PET-MAD, first guess at the structure, which DFT may not use (18 atoms): 13 s on 4 vCPUs (Intel Xeon).", "r²SCAN single point, 2 runs (18 atoms, 24 k-points, spin-polarised): 30 to 39 s each on 4 vCPUs (AMD EPYC).", "r²SCAN single point, 12 runs (18 atoms): from 11 s (96 k-points, light settings) to 49 s (96 k-points, spin-polarised, light settings) on 16 vCPUs, summing to 5.8 min.", "r²SCAN relaxation, 2 runs (18 atoms): 13 s (36 k-points, 5 steps) and 23 s (96 k-points, 7 steps) on 16 vCPUs (AMD EPYC).", "r²SCAN single point with band energies (18 atoms, 96 k-points, bands at 164 k-points): 21 s on 16 vCPUs (AMD EPYC).", "Together these used 1.9 vCPU-hours."]}}